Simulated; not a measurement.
{"formula": "La3AlVS7", "space_group": "P6_3", "property": "electric field gradients and quadrupole couplings", "method": {"name": "r²SCAN", "program": "dft", "known_error": "In our tests on 74 crystals, none a known magnet or with a U, 83 quadrupole couplings lay typically 10% from the measured ones, but small ones can be far off, and in four salts with nearly degenerate d orbitals Fe's Mössbauer splittings were mostly 1.6 to 3 times too large."}, "notes": ["The gradients are for atoms at rest. Vzz is the tensor's principal value of largest size. A coupling is the size of eQVzz/h, for the isotope's tabulated quadrupole moment Q (Stone, IAEA, INDC(NDS)-0833, 2021). A site's number counts its element's sites in the structure's order.", "The gradients are those of the magnetic state, whose order, uneven filling of the orbitals or slight distortion can give a site a gradient or an asymmetry that the structure's symmetry forbids. Where it makes a site's atoms differ, the largest is given. An NQR line leaves out the hyperfine field of that order, which would split it.", "The remaining notes are on the crystal's structure and ground state.", "r²SCAN can choose the wrong magnetic order, or give one to a crystal that really has none."], "caution": "Some of these results are doubtful; see the notes after them.", "structure": {"cell": {"a": 10.169, "c": 6.151}, "sites": [["La", "6c", 0.1444, 0.3754, 0], ["Al", "2b", "1/3", "2/3", 0.4223], ["V", "2a", 0, 0, 0.3134], ["S", "2b", "1/3", "2/3", 0.7834], ["S", "6c", 0.0896, 0.2273, 0.5657], ["S", "6c", 0.1006, 0.5795, 0.2786]], "relaxed_in": "r²SCAN", "starting_structure": "a calculated one from the Materials Project"}, "values": {"sites": {"La": {"Vzz_1e21_V_per_m2": -10.6, "asymmetry": 0.87, "isotope": "139La", "quadrupole_coupling_size_MHz": 52.9, "highest_NQR_line_MHz": 10.4}, "Al": {"Vzz_1e21_V_per_m2": -0.31, "asymmetry": 0.0, "Vzz_axis": "along c (towards a neighbouring S)", "isotope": "27Al", "quadrupole_coupling_size_MHz": 1.1, "highest_NQR_line_MHz": 0.331}, "V": {"Vzz_1e21_V_per_m2": -0.62, "asymmetry": 0.0, "isotope": "51V", "quadrupole_coupling_size_MHz": 0.78, "highest_NQR_line_MHz": 0.167}, "S1": {"Vzz_1e21_V_per_m2": 4.06, "asymmetry": 0.0, "isotope": "33S", "quadrupole_coupling_size_MHz": 6.82, "highest_NQR_line_MHz": 3.41}, "S2": {"Vzz_1e21_V_per_m2": -2.49, "asymmetry": 0.47, "isotope": "33S", "quadrupole_coupling_size_MHz": 4.17, "highest_NQR_line_MHz": 2.16}, "S3": {"Vzz_1e21_V_per_m2": 3.6, "asymmetry": 0.16, "isotope": "33S", "quadrupole_coupling_size_MHz": 6.04, "highest_NQR_line_MHz": 3.03}}}, "ground_state": {"method": "r²SCAN", "program": "dft", "energy_above_hull_meV_per_atom": 0, "magnetic_order": "antiferromagnetic"}, "notes_on_the_results": {"notes": ["By Löwdin's projections, Al's p orbital along the axis of Vzz holds 0.57 electrons, and the two across it 0.55 each on average. These counts move charge from anions to cations, so they compare only between sites with like neighbours, and to about 0.03 electron. So small an imbalance says little about the gradient.", "Where the asymmetry is near 1, Vzz's sign and axis say little.", "The remaining notes are on the crystal's structure and ground state.", "Without a U, the gap in r²SCAN of a compound with moments on an open d shell can be several times too narrow."]}, "run_times": {"this_property": ["r²SCAN single point with electric field gradients (24 atoms, 96 k-points, spin-polarised): 60 s on 16 vCPUs (Intel Xeon).", "r²SCAN single point (24 atoms, 96 k-points, spin-polarised): 2.1 min on 16 vCPUs (Intel Xeon).", "Together these used 50 vCPU-minutes."]}}